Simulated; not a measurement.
{"material": "amorphous Ti₀.₇Ga₀.₃O₁.₃₅N₀.₃₄ on 4H-SiC", "family": "amorphous insulators on GaN and silicon carbide", "design": {"channel": "4H-SiC", "host": "Ti", "guest": "Ga", "share": 0.3, "nitrogen": 0.2}, "what": "one periodic stack of amorphous Ti₀.₇Ga₀.₃O₁.₃₅N₀.₃₄ and 4H-SiC(0001), with two interfaces", "formula": "Ga12Ti28C120H24N16O62Si120", "method": "Quenched from the melt with the learned potential PET-MAD, and partly relaxed in r²SCAN with the channel's inner planes held. The barriers use this stack's line-up, HSE06 edges for the channel, and dielectric-dependent PBE0 edges for the vibrating glass. The channel is two mirrored halves, whose backs are capped with hydrogen and face each other across a gap.", "check_against_measurements": {"summary": "Barriers for holes were compared with 18 photoemission values from three groups, mostly of simple oxides on GaN. A change of insulator within one group's values was 0.63 eV off, against 1.03 eV for predicting no change, but among the metal oxides alone it was hardly better than predicting no change. Barriers for electrons failed the same check (1.6 eV off, no better than no change), and oxynitrides, the interface's own dipole and the other properties are unchecked.", "properties": {"barrier for holes": {"bar": "missed, with an error in a change of 0.63 eV, where 0.5 was allowed and predicting no change gives 1.03", "least_change_taken_as_resolved": "0.65 eV"}}, "failed": {"barrier for electrons": "an error in a change of 1.63 eV, against a bar of 0.50 and 1.60 for predicting no change"}}, "known_limit": "Against 12 measured cases on GaN and SiC, ten of this method's conduction edges were within about 0.8 eV, as often high as low. MgO's was about 3 eV too low, and that of an oxide of Al and Ti 1.5 eV too high. So a change in the barrier for electrons between insulators was no better than predicting none.", "caveats": ["By our own rule, a cell is partly crystallised if its cations' strongest Bragg peak is over half a perfect crystal's. Glassy ones have 0.15 to 0.4 of it, and some lie between.", "The hybrid's gaps of these glasses can miss those of real films by about 2 eV either way. Silica's is 9.9 eV against a measured 8.9 (Afanas'ev and Stesmans, 2000), and MgO's barriers on GaN are 2.3 eV for holes and 0.1 for electrons, against a measured 1.2 and 2.8 (Supardan and colleagues, 2019)."], "quench_ps": 13.8, "partly_crystallised": false, "strongest_bragg_peak_of_the_cations": 0.239, "barriers_ev": {"electrons": -0.423, "holes": 1.198}, "r2scan_gap_at_one_k_point_ev": 1.615, "largest_force_left_ev_angstrom": 0.116, "structure_from_learned_potential": {"lattice_angstrom": [[9.228, 5.328, 0.0], [-9.228, 5.328, 0.0], [0.0, 0.0, 45.047]], "sites_fractional": [["Si", 0.9973, 0.5006, 0.6086], ["Si", 0.1661, 0.8394, 0.609], ["Si", 0.0011, 0.0051, 0.6086], ["Si", 0.1652, 0.3336, 0.609], ["Si", 0.3308, 0.6698, 0.6084], ["Si", 0.3326, 0.1708, 0.6075], ["Si", 0.4979, 0.5021, 0.6095], ["Si", 0.663, 0.8379, 0.6091], ["Si", 0.5015, 0.0048, 0.6078], ["Si", 0.6679, 0.34, 0.6084], ["Si", 0.8302, 0.6686, 0.608], ["Si", 0.831, 0.1686, 0.6082], ["C", 0.1644, 0.6703, 0.5954], ["C", 0.3337, 0.0034, 0.5946], ["C", 0.1661, 0.1692, 0.5936], ["C", 0.3316, 0.5019, 0.5955], ["C", 0.4976, 0.8356, 0.5943], ["C", 0.4995, 0.3371, 0.5947], ["C", 0.6629, 0.6699, 0.5952], ["C", 0.8323, 0.0016, 0.595], ["C", 0.6667, 0.1715, 0.5942], ["C", 0.8338, 0.5044, 0.5937], ["C", 0.9985, 0.8364, 0.5951], ["C", 0.9995, 0.3343, 0.5946], ["Si", 0.166, 0.6674, 0.5529], ["Si", 0.3334, 0.0005, 0.5526], ["Si", 0.1663, 0.1671, 0.5523], ["Si", 0.333, 0.5, 0.553], ["Si", 0.4996, 0.8335, 0.5525], ["Si", 0.5, 0.3342, 0.5527], ["Si", 0.6656, 0.6671, 0.5529], ["Si", 0.8332, 0.0001, 0.5528], ["Si", 0.6668, 0.1677, 0.5525], ["Si", 0.8335, 0.5006, 0.5524], ["Si", 0.9998, 0.8338, 0.5528], ["Si", 0.9999, 0.3332, 0.5527], ["C", 0.1667, 0.5, 0.5386], ["C", 0.3333, 0.8333, 0.5386], ["C", 0.1667, 1.0, 0.5386], ["C", 0.3333, 0.3333, 0.5386], ["C", 0.5, 0.6667, 0.5386], ["C", 0.5, 0.1667, 0.5386], ["C", 0.6667, 0.5, 0.5386], ["C", 0.8333, 0.8333, 0.5386], ["C", 0.6667, 1.0, 0.5386], ["C", 0.8333, 0.3333, 0.5386], ["C", 0.0, 0.6667, 0.5386], ["C", 0.0, 0.1667, 0.5386], ["Si", 0.1667, 0.5, 0.4966], ["Si", 0.3333, 0.8333, 0.4966], ["Si", 0.1667, 1.0, 0.4966], ["Si", 0.3333, 0.3333, 0.4966], ["Si", 0.5, 0.6667, 0.4966], ["Si", 0.5, 0.1667, 0.4966], ["Si", 0.6667, 0.5, 0.4966], ["Si", 0.8333, 0.8333, 0.4966], ["Si", 0.6667, 1.0, 0.4966], ["Si", 0.8333, 0.3333, 0.4966], ["Si", 0.0, 0.6667, 0.4966], ["Si", 0.0, 0.1667, 0.4966], ["C", 0.1667, 0.6667, 0.4826], ["C", 0.3333, 0.0, 0.4826], ["C", 0.1667, 0.1667, 0.4826], ["C", 0.3333, 0.5, 0.4826], ["C", 0.5, 0.8333, 0.4826], ["C", 0.5, 0.3333, 0.4826], ["C", 0.6667, 0.6667, 0.4826], ["C", 0.8333, 0.0, 0.4826], ["C", 0.6667, 0.1667, 0.4826], ["C", 0.8333, 0.5, 0.4826], ["C", 0.0, 0.8333, 0.4826], ["C", 0.0, 0.3333, 0.4826], ["Si", 0.1667, 0.6667, 0.4407], ["Si", 0.3333, 0.0, 0.4407], ["Si", 0.1667, 0.1667, 0.4407], ["Si", 0.3333, 0.5, 0.4407], ["Si", 0.5, 0.8333, 0.4407], ["Si", 0.5, 0.3333, 0.4407], ["Si", 0.6667, 0.6667, 0.4407], ["Si", 0.8333, 0.0, 0.4407], ["Si", 0.6667, 0.1667, 0.4407], ["Si", 0.8333, 0.5, 0.4407], ["Si", 0.0, 0.8333, 0.4407], ["Si", 0.0, 0.3333, 0.4407], ["C", 1.0, 0.5, 0.4268], ["C", 0.1667, 0.8333, 0.4268], ["C", 0.0, 0.0, 0.4268], ["C", 0.1667, 0.3333, 0.4268], ["C", 0.3333, 0.6667, 0.4268], ["C", 0.3333, 0.1667, 0.4268], ["C", 0.5, 0.5, 0.4268], ["C", 0.6667, 0.8333, 0.4268], ["C", 0.5, 1.0, 0.4268], ["C", 0.6667, 0.3333, 0.4268], ["C", 0.8333, 0.6667, 0.4268], ["C", 0.8333, 0.1667, 0.4268], ["Si", 1.0, 0.5, 0.3848], ["Si", 0.1667, 0.8333, 0.3848], ["Si", 0.0, 0.0, 0.3848], ["Si", 0.1667, 0.3333, 0.3848], ["Si", 0.3333, 0.6667, 0.3848], ["Si", 0.3333, 0.1667, 0.3848], ["Si", 0.5, 0.5, 0.3848], ["Si", 0.6667, 0.8333, 0.3848], ["Si", 0.5, 1.0, 0.3848], ["Si", 0.6667, 0.3333, 0.3848], ["Si", 0.8333, 0.6667, 0.3848], ["Si", 0.8333, 0.1667, 0.3848], ["C", 0.1667, 0.6667, 0.3708], ["C", 0.3333, 0.0, 0.3708], ["C", 0.1667, 0.1667, 0.3708], ["C", 0.3333, 0.5, 0.3708], ["C", 0.5, 0.8333, 0.3708], ["C", 0.5, 0.3333, 0.3708], ["C", 0.6667, 0.6667, 0.3708], ["C", 0.8333, 0.0, 0.3708], ["C", 0.6667, 0.1667, 0.3708], ["C", 0.8333, 0.5, 0.3708], ["C", 0.0, 0.8333, 0.3708], ["C", 0.0, 0.3333, 0.3708], ["H", 0.1667, 0.6667, 0.347], ["H", 0.3333, 0.0, 0.347], ["H", 0.1667, 0.1667, 0.347], ["H", 0.3333, 0.5, 0.347], ["H", 0.5, 0.8333, 0.347], ["H", 0.5, 0.3333, 0.347], ["H", 0.6667, 0.6667, 0.347], ["H", 0.8333, 0.0, 0.347], ["H", 0.6667, 0.1667, 0.347], ["H", 0.8333, 0.5, 0.347], ["H", 0.0, 0.8333, 0.347], ["H", 0.0, 0.3333, 0.347], ["Si", 0.9995, 0.4957, 0.998], ["Si", 0.163, 0.8343, 0.9994], ["Si", 1.0, 0.9981, 0.9998], ["Si", 0.1709, 0.3314, 0.9994], ["Si", 0.3334, 0.6659, 0.9998], ["Si", 0.3358, 0.1665, 0.0005], ["Si", 0.5, 0.4994, 0.9997], ["Si", 0.6674, 0.8341, 0.0011], ["Si", 0.5019, 0.0022, 0.0008], ["Si", 0.6683, 0.3343, 0.9999], ["Si", 0.8343, 0.6662, 0.0009], ["Si", 0.8367, 0.1669, 0.9994], ["C", 0.165, 0.6656, 0.0127], ["C", 0.3337, 0.9994, 0.0142], ["C", 0.1674, 0.1645, 0.0139], ["C", 0.3345, 0.4998, 0.0137], ["C", 0.5009, 0.8345, 0.0143], ["C", 0.5018, 0.3347, 0.0142], ["C", 0.6661, 0.6663, 0.014], ["C", 0.8338, 0.0001, 0.0141], ["C", 0.6697, 0.1682, 0.0136], ["C", 0.8354, 0.4993, 0.0138], ["C", 0.9987, 0.8327, 0.0144], ["C", 0.0033, 0.3323, 0.0131], ["Si", 0.166, 0.6662, 0.0551], ["Si", 0.3332, 0.9997, 0.0559], ["Si", 0.1667, 0.1663, 0.0557], ["Si", 0.3335, 0.4998, 0.0557], ["Si", 0.5, 0.8336, 0.056], ["Si", 0.5004, 0.3339, 0.0559], ["Si", 0.6662, 0.6663, 0.056], ["Si", 0.8335, 0.0002, 0.0559], ["Si", 0.6673, 0.1671, 0.0558], ["Si", 0.834, 0.4998, 0.0557], ["Si", 1.0, 0.8333, 0.056], ["Si", 0.0008, 0.3333, 0.0554], ["C", 0.1667, 0.5, 0.0697], ["C", 0.3333, 0.8333, 0.0697], ["C", 0.1667, 1.0, 0.0697], ["C", 0.3333, 0.3333, 0.0697], ["C", 0.5, 0.6667, 0.0697], ["C", 0.5, 0.1667, 0.0697], ["C", 0.6667, 0.5, 0.0697], ["C", 0.8333, 0.8333, 0.0697], ["C", 0.6667, 1.0, 0.0697], ["C", 0.8333, 0.3333, 0.0697], ["C", 0.0, 0.6667, 0.0697], ["C", 0.0, 0.1667, 0.0697], ["Si", 0.1667, 0.5, 0.1118], ["Si", 0.3333, 0.8333, 0.1118], ["Si", 0.1667, 1.0, 0.1118], ["Si", 0.3333, 0.3333, 0.1118], ["Si", 0.5, 0.6667, 0.1118], ["Si", 0.5, 0.1667, 0.1118], ["Si", 0.6667, 0.5, 0.1118], ["Si", 0.8333, 0.8333, 0.1118], ["Si", 0.6667, 1.0, 0.1118], ["Si", 0.8333, 0.3333, 0.1118], ["Si", 0.0, 0.6667, 0.1118], ["Si", 0.0, 0.1667, 0.1118], ["C", 0.1667, 0.6667, 0.1258], ["C", 0.3333, 0.0, 0.1258], ["C", 0.1667, 0.1667, 0.1258], ["C", 0.3333, 0.5, 0.1258], ["C", 0.5, 0.8333, 0.1258], ["C", 0.5, 0.3333, 0.1258], ["C", 0.6667, 0.6667, 0.1258], ["C", 0.8333, 0.0, 0.1258], ["C", 0.6667, 0.1667, 0.1258], ["C", 0.8333, 0.5, 0.1258], ["C", 0.0, 0.8333, 0.1258], ["C", 0.0, 0.3333, 0.1258], ["Si", 0.1667, 0.6667, 0.1677], ["Si", 0.3333, 0.0, 0.1677], ["Si", 0.1667, 0.1667, 0.1677], ["Si", 0.3333, 0.5, 0.1677], ["Si", 0.5, 0.8333, 0.1677], ["Si", 0.5, 0.3333, 0.1677], ["Si", 0.6667, 0.6667, 0.1677], ["Si", 0.8333, 0.0, 0.1677], ["Si", 0.6667, 0.1667, 0.1677], ["Si", 0.8333, 0.5, 0.1677], ["Si", 0.0, 0.8333, 0.1677], ["Si", 0.0, 0.3333, 0.1677], ["C", 1.0, 0.5, 0.1815], ["C", 0.1667, 0.8333, 0.1815], ["C", 0.0, 0.0, 0.1815], ["C", 0.1667, 0.3333, 0.1815], ["C", 0.3333, 0.6667, 0.1815], ["C", 0.3333, 0.1667, 0.1815], ["C", 0.5, 0.5, 0.1815], ["C", 0.6667, 0.8333, 0.1815], ["C", 0.5, 1.0, 0.1815], ["C", 0.6667, 0.3333, 0.1815], ["C", 0.8333, 0.6667, 0.1815], ["C", 0.8333, 0.1667, 0.1815], ["Si", 1.0, 0.5, 0.2236], ["Si", 0.1667, 0.8333, 0.2236], ["Si", 0.0, 0.0, 0.2236], ["Si", 0.1667, 0.3333, 0.2236], ["Si", 0.3333, 0.6667, 0.2236], ["Si", 0.3333, 0.1667, 0.2236], ["Si", 0.5, 0.5, 0.2236], ["Si", 0.6667, 0.8333, 0.2236], ["Si", 0.5, 1.0, 0.2236], ["Si", 0.6667, 0.3333, 0.2236], ["Si", 0.8333, 0.6667, 0.2236], ["Si", 0.8333, 0.1667, 0.2236], ["C", 0.1667, 0.6667, 0.2376], ["C", 0.3333, 0.0, 0.2376], ["C", 0.1667, 0.1667, 0.2376], ["C", 0.3333, 0.5, 0.2376], ["C", 0.5, 0.8333, 0.2376], ["C", 0.5, 0.3333, 0.2376], ["C", 0.6667, 0.6667, 0.2376], ["C", 0.8333, 0.0, 0.2376], ["C", 0.6667, 0.1667, 0.2376], ["C", 0.8333, 0.5, 0.2376], ["C", 0.0, 0.8333, 0.2376], ["C", 0.0, 0.3333, 0.2376], ["H", 0.1667, 0.6667, 0.2613], ["H", 0.3333, 0.0, 0.2613], ["H", 0.1667, 0.1667, 0.2613], ["H", 0.3333, 0.5, 0.2613], ["H", 0.5, 0.8333, 0.2613], ["H", 0.5, 0.3333, 0.2613], ["H", 0.6667, 0.6667, 0.2613], ["H", 0.8333, 0.0, 0.2613], ["H", 0.6667, 0.1667, 0.2613], ["H", 0.8333, 0.5, 0.2613], ["H", 0.0, 0.8333, 0.2613], ["H", 0.0, 0.3333, 0.2613], ["O", 0.1645, 0.3217, 0.6456], ["N", 0.6872, 0.3635, 0.6459], ["O", 0.2751, 0.0425, 0.8596], ["Ti", 0.8515, 0.8545, 0.7113], ["O", 0.8252, 0.55, 0.8497], ["Ti", 0.9514, 0.6045, 0.8128], ["O", 0.8248, 0.9993, 0.6934], ["O", 0.4977, 0.3276, 0.8553], ["Ga", 0.0308, 0.1405, 0.8971], ["O", 0.0617, 0.2236, 0.7414], ["O", 0.2832, 0.3603, 0.8106], ["O", 0.968, 0.5082, 0.8984], ["Ga", 0.5007, 0.6729, 0.9443], ["O", 0.8398, 0.159, 0.9628], ["Ga", 0.267, 0.6623, 0.7764], ["O", 0.9851, 0.4692, 0.9621], ["Ga", 0.5561, 0.9947, 0.7766], ["N", 0.2874, 0.6173, 0.8765], ["Ti", 0.5631, 0.7113, 0.8064], ["O", 0.1779, 0.7112, 0.708], ["Ti", 0.9755, 0.1636, 0.6696], ["O", 0.1062, 0.677, 0.7856], ["O", 0.5626, 0.6037, 0.7709], ["O", 0.3251, 0.6722, 0.6447], ["O", 0.1704, 0.8671, 0.6454], ["N", 0.345, 0.6749, 0.9621], ["O", 0.5625, 0.4116, 0.7975], ["Ti", 0.5408, 0.2348, 0.7131], ["O", 0.7052, 0.5476, 0.906], ["O", 0.4968, 0.4967, 0.6466], ["O", 0.0095, 0.8004, 0.902], ["N", 0.7408, 0.1298, 0.7629], ["O", 0.822, 0.6561, 0.9646], ["O", 0.1355, 0.2025, 0.8624], ["Ti", 0.6336, 0.9838, 0.6701], ["Ga", 0.4436, 0.5721, 0.8782], ["Ti", 0.6774, 0.5085, 0.9443], ["O", 0.4678, 0.8579, 0.6958], ["N", 0.5026, 0.5015, 0.9597], ["O", 0.8556, 0.9933, 0.906], ["Ga", 0.3356, 0.3769, 0.6742], ["O", 0.714, 0.6792, 0.6983], ["Ti", 0.3472, 0.2326, 0.88], ["N", 0.2889, 0.5021, 0.6983], ["O", 0.7196, 0.2114, 0.915], ["O", 0.8385, 0.5056, 0.6914], ["Ti", 0.6286, 0.4859, 0.8363], ["Ti", 0.3282, 0.9109, 0.7241], ["O", 0.3503, 0.1782, 0.9644], ["Ga", 0.8495, 0.0481, 0.7753], ["Ti", 0.1361, 0.1043, 0.731], ["Ti", 0.7155, 0.5408, 0.7711], ["O", 0.6739, 0.3784, 0.7423], ["N", 0.8474, 0.6913, 0.7981], ["Ga", 0.8045, 0.3205, 0.7583], ["Ga", 0.8815, 0.6206, 0.8886], ["O", 0.4994, 0.007, 0.9639], ["N", 0.8262, 0.1645, 0.647], ["Ti", 0.3158, 0.0721, 0.7751], ["Ti", 0.1196, 0.3973, 0.725], ["O", 0.158, 0.9574, 0.8021], ["Ti", 0.4095, 0.8138, 0.8871], ["Ti", 0.3716, 0.4122, 0.7757], ["O", 0.2542, 0.493, 0.7604], ["Ti", 0.2825, 0.9231, 0.8349], ["Ti", 0.9086, 0.3493, 0.9282], ["Ti", 0.191, 0.0191, 0.6682], ["N", 0.1858, 0.9382, 0.7465], ["O", 0.986, 0.4543, 0.7396], ["O", 0.8107, 0.662, 0.644], ["N", 0.1624, 0.8442, 0.9618], ["O", 0.459, 0.2252, 0.9119], ["O", 0.4277, 0.0241, 0.8021], ["N", 0.3076, 0.231, 0.7565], ["O", 0.5305, 0.7398, 0.9057], ["O", 0.0176, 0.0229, 0.6452], ["Ga", 0.9803, 0.6055, 0.7191], ["O", 0.4277, 0.899, 0.8519], ["O", 0.1937, 0.3286, 0.9633], ["O", 0.9882, 0.9906, 0.9639], ["O", 0.0488, 0.4146, 0.8373], ["O", 0.6632, 0.9013, 0.7954], ["O", 0.3207, 0.1699, 0.6441], ["O", 0.4663, 0.0889, 0.7453], ["O", 0.0254, 0.2998, 0.9124], ["O", 0.6611, 0.1892, 0.6945], ["O", 0.9734, 0.1394, 0.8064], ["O", 0.1164, 0.7145, 0.8445], ["Ti", 0.8271, 0.3494, 0.6671], ["O", 0.987, 0.3122, 0.6921], ["Ti", 0.318, 0.3063, 0.9384], ["Ti", 0.687, 0.5294, 0.6711], ["N", 0.6652, 0.3371, 0.9613], ["O", 0.896, 0.6838, 0.7423], ["O", 0.1821, 0.118, 0.9151], ["O", 0.9883, 0.4841, 0.6445], ["N", 0.9293, 0.9483, 0.7529], ["Ti", 0.3111, 0.674, 0.6844], ["Ga", 0.835, 0.9935, 0.9451], ["Ga", 0.3182, 0.8213, 0.9485], ["O", 0.3947, 0.8313, 0.7559], ["O", 0.6529, 0.8563, 0.6455], ["O", 0.5177, 0.0089, 0.6441], ["O", 0.1824, 0.1903, 0.6922], ["N", 0.3597, 0.3997, 0.9009], ["N", 0.3263, 0.8982, 0.9107], ["Ti", 0.1583, 0.9222, 0.9238], ["O", 0.3855, 0.6782, 0.8073], ["N", 0.5689, 0.619, 0.8441], ["Ti", 0.0076, 0.8418, 0.7719], ["O", 0.8251, 0.4442, 0.7906], ["Ti", 0.1036, 0.2772, 0.8283], ["Ti", 0.5612, 0.1726, 0.9359], ["Ti", 0.105, 0.5553, 0.8658], ["O", 0.0358, 0.9212, 0.6991], ["O", 0.6702, 0.8361, 0.9637], ["O", 0.5024, 0.3652, 0.6934], ["O", 0.3455, 0.0515, 0.6958]]}, "structure_after_r2scan": {"lattice_angstrom": [[9.228, 5.328, 0.0], [-9.228, 5.328, 0.0], [0.0, 0.0, 45.047]], "sites_fractional": [["Si", 0.9981, 0.4978, 0.6082], ["Si", 0.1665, 0.8357, 0.6084], ["Si", 0.0021, 0.0016, 0.6083], ["Si", 0.1653, 0.3301, 0.6087], ["Si", 0.3314, 0.6665, 0.608], ["Si", 0.3329, 0.168, 0.6076], ["Si", 0.4992, 0.4991, 0.6095], ["Si", 0.6638, 0.835, 0.6088], ["Si", 0.5016, 0.0014, 0.6075], ["Si", 0.6686, 0.3365, 0.6083], ["Si", 0.8306, 0.6655, 0.6079], ["Si", 0.832, 0.1656, 0.6078], ["C", 0.1651, 0.6674, 0.5952], ["C", 0.3342, 0.0011, 0.5946], ["C", 0.1668, 0.1665, 0.5935], ["C", 0.3325, 0.499, 0.5955], ["C", 0.4979, 0.8328, 0.5941], ["C", 0.5001, 0.3343, 0.5947], ["C", 0.6637, 0.6674, 0.5953], ["C", 0.8332, 0.9988, 0.5948], ["C", 0.667, 0.1683, 0.5941], ["C", 0.8344, 0.5019, 0.5937], ["C", 0.9987, 0.8331, 0.5949], ["C", 0.0002, 0.3321, 0.5943], ["Si", 0.166, 0.6668, 0.5528], ["Si", 0.3336, 0.0002, 0.5525], ["Si", 0.1665, 0.1667, 0.5522], ["Si", 0.3332, 0.4994, 0.5529], ["Si", 0.4996, 0.8331, 0.5524], ["Si", 0.5, 0.3335, 0.5527], ["Si", 0.6656, 0.6667, 0.5529], ["Si", 0.8334, 0.9997, 0.5527], ["Si", 0.6669, 0.1673, 0.5524], ["Si", 0.8336, 0.5002, 0.5524], ["Si", 0.9996, 0.8331, 0.5527], ["Si", 1.0, 0.3327, 0.5526], ["C", 0.1667, 0.5, 0.5386], ["C", 0.3333, 0.8333, 0.5386], ["C", 0.1667, 1.0, 0.5386], ["C", 0.3333, 0.3333, 0.5386], ["C", 0.5, 0.6667, 0.5386], ["C", 0.5, 0.1667, 0.5386], ["C", 0.6667, 0.5, 0.5386], ["C", 0.8333, 0.8333, 0.5386], ["C", 0.6667, 1.0, 0.5386], ["C", 0.8333, 0.3333, 0.5386], ["C", 0.0, 0.6667, 0.5386], ["C", 0.0, 0.1667, 0.5386], ["Si", 0.1667, 0.5, 0.4966], ["Si", 0.3333, 0.8333, 0.4966], ["Si", 0.1667, 1.0, 0.4966], ["Si", 0.3333, 0.3333, 0.4966], ["Si", 0.5, 0.6667, 0.4966], ["Si", 0.5, 0.1667, 0.4966], ["Si", 0.6667, 0.5, 0.4966], ["Si", 0.8333, 0.8333, 0.4966], ["Si", 0.6667, 1.0, 0.4966], ["Si", 0.8333, 0.3333, 0.4966], ["Si", 0.0, 0.6667, 0.4966], ["Si", 0.0, 0.1667, 0.4966], ["C", 0.1667, 0.6667, 0.4826], ["C", 0.3333, 0.0, 0.4826], ["C", 0.1667, 0.1667, 0.4826], ["C", 0.3333, 0.5, 0.4826], ["C", 0.5, 0.8333, 0.4826], ["C", 0.5, 0.3333, 0.4826], ["C", 0.6667, 0.6667, 0.4826], ["C", 0.8333, 0.0, 0.4826], ["C", 0.6667, 0.1667, 0.4826], ["C", 0.8333, 0.5, 0.4826], ["C", 0.0, 0.8333, 0.4826], ["C", 0.0, 0.3333, 0.4826], ["Si", 0.1667, 0.6667, 0.4407], ["Si", 0.3333, 0.0, 0.4407], ["Si", 0.1667, 0.1667, 0.4407], ["Si", 0.3333, 0.5, 0.4407], ["Si", 0.5, 0.8333, 0.4407], ["Si", 0.5, 0.3333, 0.4407], ["Si", 0.6667, 0.6667, 0.4407], ["Si", 0.8333, 0.0, 0.4407], ["Si", 0.6667, 0.1667, 0.4407], ["Si", 0.8333, 0.5, 0.4407], ["Si", 0.0, 0.8333, 0.4407], ["Si", 0.0, 0.3333, 0.4407], ["C", 1.0, 0.5, 0.4268], ["C", 0.1667, 0.8333, 0.4268], ["C", 0.0, 0.0, 0.4268], ["C", 0.1667, 0.3333, 0.4268], ["C", 0.3333, 0.6667, 0.4268], ["C", 0.3333, 0.1667, 0.4268], ["C", 0.5, 0.5, 0.4268], ["C", 0.6667, 0.8333, 0.4268], ["C", 0.5, 1.0, 0.4268], ["C", 0.6667, 0.3333, 0.4268], ["C", 0.8333, 0.6667, 0.4268], ["C", 0.8333, 0.1667, 0.4268], ["Si", 1.0, 0.5, 0.3848], ["Si", 0.1667, 0.8333, 0.3848], ["Si", 0.0, 0.0, 0.3848], ["Si", 0.1667, 0.3333, 0.3848], ["Si", 0.3333, 0.6667, 0.3848], ["Si", 0.3333, 0.1667, 0.3848], ["Si", 0.5, 0.5, 0.3848], ["Si", 0.6667, 0.8333, 0.3848], ["Si", 0.5, 1.0, 0.3848], ["Si", 0.6667, 0.3333, 0.3848], ["Si", 0.8333, 0.6667, 0.3848], ["Si", 0.8333, 0.1667, 0.3848], ["C", 0.1667, 0.6667, 0.3708], ["C", 0.3333, 0.0, 0.3708], ["C", 0.1667, 0.1667, 0.3708], ["C", 0.3333, 0.5, 0.3708], ["C", 0.5, 0.8333, 0.3708], ["C", 0.5, 0.3333, 0.3708], ["C", 0.6667, 0.6667, 0.3708], ["C", 0.8333, 0.0, 0.3708], ["C", 0.6667, 0.1667, 0.3708], ["C", 0.8333, 0.5, 0.3708], ["C", 0.0, 0.8333, 0.3708], ["C", 0.0, 0.3333, 0.3708], ["H", 0.1667, 0.6667, 0.347], ["H", 0.3333, 0.0, 0.347], ["H", 0.1667, 0.1667, 0.347], ["H", 0.3333, 0.5, 0.347], ["H", 0.5, 0.8333, 0.347], ["H", 0.5, 0.3333, 0.347], ["H", 0.6667, 0.6667, 0.347], ["H", 0.8333, 0.0, 0.347], ["H", 0.6667, 0.1667, 0.347], ["H", 0.8333, 0.5, 0.347], ["H", 0.0, 0.8333, 0.347], ["H", 0.0, 0.3333, 0.347], ["Si", 0.0004, 0.4957, 0.9984], ["Si", 0.1645, 0.8351, 0.9978], ["Si", 0.0006, 0.0005, 0.0002], ["Si", 0.1693, 0.3332, 0.0015], ["Si", 0.334, 0.6652, 0.9998], ["Si", 0.3331, 0.1691, 0.9997], ["Si", 0.4981, 0.498, 0.9997], ["Si", 0.6676, 0.8333, 0.0015], ["Si", 0.5017, 0.0006, 0.0005], ["Si", 0.6668, 0.3329, 0.0008], ["Si", 0.832, 0.6643, 0.0003], ["Si", 0.8327, 0.1639, 0.0003], ["C", 0.1655, 0.6664, 0.0123], ["C", 0.3337, 0.0009, 0.0129], ["C", 0.1668, 0.1653, 0.0146], ["C", 0.3346, 0.5006, 0.0146], ["C", 0.5009, 0.834, 0.0143], ["C", 0.5004, 0.3336, 0.0141], ["C", 0.6655, 0.6653, 0.014], ["C", 0.8334, 0.9993, 0.0145], ["C", 0.6675, 0.1665, 0.014], ["C", 0.8355, 0.4992, 0.0136], ["C", 0.9988, 0.8323, 0.0132], ["C", 0.9998, 0.3309, 0.0136], ["Si", 0.1661, 0.6665, 0.055], ["Si", 0.3331, 0.0, 0.0554], ["Si", 0.1667, 0.1661, 0.0561], ["Si", 0.334, 0.5004, 0.0561], ["Si", 0.5, 0.8335, 0.056], ["Si", 0.4998, 0.3335, 0.0559], ["Si", 0.6661, 0.6661, 0.0559], ["Si", 0.8333, 0.9999, 0.0561], ["Si", 0.6667, 0.1665, 0.056], ["Si", 0.8341, 0.4999, 0.0557], ["Si", 0.0, 0.8329, 0.0555], ["Si", 0.9998, 0.3328, 0.0557], ["C", 0.1667, 0.5, 0.0697], ["C", 0.3333, 0.8333, 0.0697], ["C", 0.1667, 1.0, 0.0697], ["C", 0.3333, 0.3333, 0.0697], ["C", 0.5, 0.6667, 0.0697], ["C", 0.5, 0.1667, 0.0697], ["C", 0.6667, 0.5, 0.0697], ["C", 0.8333, 0.8333, 0.0697], ["C", 0.6667, 1.0, 0.0697], ["C", 0.8333, 0.3333, 0.0697], ["C", 0.0, 0.6667, 0.0697], ["C", 0.0, 0.1667, 0.0697], ["Si", 0.1667, 0.5, 0.1118], ["Si", 0.3333, 0.8333, 0.1118], ["Si", 0.1667, 1.0, 0.1118], ["Si", 0.3333, 0.3333, 0.1118], ["Si", 0.5, 0.6667, 0.1118], ["Si", 0.5, 0.1667, 0.1118], ["Si", 0.6667, 0.5, 0.1118], ["Si", 0.8333, 0.8333, 0.1118], ["Si", 0.6667, 1.0, 0.1118], ["Si", 0.8333, 0.3333, 0.1118], ["Si", 0.0, 0.6667, 0.1118], ["Si", 0.0, 0.1667, 0.1118], ["C", 0.1667, 0.6667, 0.1258], ["C", 0.3333, 0.0, 0.1258], ["C", 0.1667, 0.1667, 0.1258], ["C", 0.3333, 0.5, 0.1258], ["C", 0.5, 0.8333, 0.1258], ["C", 0.5, 0.3333, 0.1258], ["C", 0.6667, 0.6667, 0.1258], ["C", 0.8333, 0.0, 0.1258], ["C", 0.6667, 0.1667, 0.1258], ["C", 0.8333, 0.5, 0.1258], ["C", 0.0, 0.8333, 0.1258], ["C", 0.0, 0.3333, 0.1258], ["Si", 0.1667, 0.6667, 0.1677], ["Si", 0.3333, 0.0, 0.1677], ["Si", 0.1667, 0.1667, 0.1677], ["Si", 0.3333, 0.5, 0.1677], ["Si", 0.5, 0.8333, 0.1677], ["Si", 0.5, 0.3333, 0.1677], ["Si", 0.6667, 0.6667, 0.1677], ["Si", 0.8333, 0.0, 0.1677], ["Si", 0.6667, 0.1667, 0.1677], ["Si", 0.8333, 0.5, 0.1677], ["Si", 0.0, 0.8333, 0.1677], ["Si", 0.0, 0.3333, 0.1677], ["C", 1.0, 0.5, 0.1815], ["C", 0.1667, 0.8333, 0.1815], ["C", 0.0, 0.0, 0.1815], ["C", 0.1667, 0.3333, 0.1815], ["C", 0.3333, 0.6667, 0.1815], ["C", 0.3333, 0.1667, 0.1815], ["C", 0.5, 0.5, 0.1815], ["C", 0.6667, 0.8333, 0.1815], ["C", 0.5, 1.0, 0.1815], ["C", 0.6667, 0.3333, 0.1815], ["C", 0.8333, 0.6667, 0.1815], ["C", 0.8333, 0.1667, 0.1815], ["Si", 1.0, 0.5, 0.2236], ["Si", 0.1667, 0.8333, 0.2236], ["Si", 0.0, 0.0, 0.2236], ["Si", 0.1667, 0.3333, 0.2236], ["Si", 0.3333, 0.6667, 0.2236], ["Si", 0.3333, 0.1667, 0.2236], ["Si", 0.5, 0.5, 0.2236], ["Si", 0.6667, 0.8333, 0.2236], ["Si", 0.5, 1.0, 0.2236], ["Si", 0.6667, 0.3333, 0.2236], ["Si", 0.8333, 0.6667, 0.2236], ["Si", 0.8333, 0.1667, 0.2236], ["C", 0.1667, 0.6667, 0.2376], ["C", 0.3333, 0.0, 0.2376], ["C", 0.1667, 0.1667, 0.2376], ["C", 0.3333, 0.5, 0.2376], ["C", 0.5, 0.8333, 0.2376], ["C", 0.5, 0.3333, 0.2376], ["C", 0.6667, 0.6667, 0.2376], ["C", 0.8333, 0.0, 0.2376], ["C", 0.6667, 0.1667, 0.2376], ["C", 0.8333, 0.5, 0.2376], ["C", 0.0, 0.8333, 0.2376], ["C", 0.0, 0.3333, 0.2376], ["H", 0.1667, 0.6667, 0.2613], ["H", 0.3333, 0.0, 0.2613], ["H", 0.1667, 0.1667, 0.2613], ["H", 0.3333, 0.5, 0.2613], ["H", 0.5, 0.8333, 0.2613], ["H", 0.5, 0.3333, 0.2613], ["H", 0.6667, 0.6667, 0.2613], ["H", 0.8333, 0.0, 0.2613], ["H", 0.6667, 0.1667, 0.2613], ["H", 0.8333, 0.5, 0.2613], ["H", 0.0, 0.8333, 0.2613], ["H", 0.0, 0.3333, 0.2613], ["O", 0.1625, 0.3138, 0.6452], ["N", 0.6884, 0.355, 0.646], ["O", 0.2956, 0.0381, 0.8596], ["Ti", 0.8545, 0.8495, 0.7104], ["O", 0.848, 0.5301, 0.8494], ["Ti", 0.9655, 0.5777, 0.8116], ["O", 0.8281, 0.9918, 0.6927], ["O", 0.5367, 0.3088, 0.8576], ["Ga", 0.0388, 0.1182, 0.8955], ["O", 0.0652, 0.2061, 0.7399], ["O", 0.2914, 0.3415, 0.8113], ["O", 0.0154, 0.5145, 0.8975], ["Ga", 0.5049, 0.6687, 0.9456], ["O", 0.8188, 0.1478, 0.9632], ["Ga", 0.2795, 0.6431, 0.7759], ["O", 0.9942, 0.4727, 0.9621], ["Ga", 0.5616, 0.9725, 0.7757], ["N", 0.3094, 0.5895, 0.8718], ["Ti", 0.5767, 0.6925, 0.8065], ["O", 0.1816, 0.693, 0.7073], ["Ti", 0.9791, 0.159, 0.6689], ["O", 0.1166, 0.6546, 0.7849], ["O", 0.5761, 0.5872, 0.7714], ["O", 0.3262, 0.6654, 0.6443], ["O", 0.171, 0.86, 0.6448], ["N", 0.3474, 0.6719, 0.962], ["O", 0.5676, 0.3894, 0.7975], ["Ti", 0.5449, 0.2222, 0.7129], ["O", 0.7201, 0.5204, 0.9057], ["O", 0.5015, 0.4907, 0.6466], ["O", 0.0065, 0.7831, 0.9001], ["N", 0.741, 0.1069, 0.7601], ["O", 0.8133, 0.646, 0.9639], ["O", 0.095, 0.1837, 0.8586], ["Ti", 0.6351, 0.9804, 0.6694], ["Ga", 0.4625, 0.5434, 0.8781], ["Ti", 0.6699, 0.4964, 0.9436], ["O", 0.4707, 0.848, 0.6952], ["N", 0.4974, 0.4959, 0.96], ["O", 0.858, 0.9915, 0.9067], ["Ga", 0.3399, 0.3624, 0.6736], ["O", 0.7191, 0.6699, 0.6989], ["Ti", 0.4003, 0.2056, 0.8854], ["N", 0.2948, 0.4895, 0.6976], ["O", 0.7966, 0.2565, 0.9148], ["O", 0.839, 0.4925, 0.6917], ["Ti", 0.6479, 0.4627, 0.8356], ["Ti", 0.3348, 0.8973, 0.7232], ["O", 0.3334, 0.1888, 0.9635], ["Ga", 0.8529, 0.0301, 0.7734], ["Ti", 0.1425, 0.0907, 0.7306], ["Ti", 0.7274, 0.5263, 0.7713], ["O", 0.6771, 0.3576, 0.7418], ["N", 0.8569, 0.6683, 0.7986], ["Ga", 0.8078, 0.2992, 0.7572], ["Ga", 0.896, 0.5966, 0.8883], ["O", 0.508, 0.0031, 0.963], ["N", 0.8292, 0.1604, 0.6466], ["Ti", 0.3166, 0.0492, 0.7749], ["Ti", 0.1288, 0.3841, 0.7248], ["O", 0.1619, 0.9414, 0.8012], ["Ti", 0.4197, 0.7857, 0.8855], ["Ti", 0.3826, 0.3914, 0.7773], ["O", 0.2636, 0.4727, 0.7602], ["Ti", 0.3042, 0.9136, 0.8354], ["Ti", 0.9794, 0.3718, 0.9274], ["Ti", 0.1909, 0.0091, 0.6678], ["N", 0.1882, 0.9156, 0.746], ["O", 0.9908, 0.4358, 0.7396], ["O", 0.8115, 0.6556, 0.6441], ["N", 0.1739, 0.8497, 0.9597], ["O", 0.4988, 0.1595, 0.9122], ["O", 0.4331, 0.0027, 0.8011], ["N", 0.3111, 0.2108, 0.7566], ["O", 0.5377, 0.7195, 0.906], ["O", 0.0188, 0.0156, 0.645], ["Ga", 0.9853, 0.5864, 0.719], ["O", 0.4487, 0.8913, 0.8521], ["O", 0.1851, 0.3404, 0.9656], ["O", 0.9943, 0.0043, 0.9643], ["O", 0.0563, 0.4249, 0.8318], ["O", 0.6721, 0.8825, 0.7943], ["O", 0.3221, 0.1669, 0.6442], ["O", 0.469, 0.0698, 0.7441], ["O", 0.0896, 0.2944, 0.9151], ["O", 0.662, 0.1745, 0.6934], ["O", 0.98, 0.1431, 0.8019], ["O", 0.1424, 0.7147, 0.843], ["Ti", 0.8304, 0.3432, 0.6664], ["O", 0.9923, 0.3048, 0.6919], ["Ti", 0.2898, 0.2997, 0.9387], ["Ti", 0.6892, 0.5223, 0.671], ["N", 0.6626, 0.3314, 0.9622], ["O", 0.9029, 0.6613, 0.7433], ["O", 0.1978, 0.0988, 0.9114], ["O", 0.9895, 0.4791, 0.6441], ["N", 0.9333, 0.929, 0.7521], ["Ti", 0.3167, 0.6622, 0.6838], ["Ga", 0.8371, 0.9919, 0.9457], ["Ga", 0.3291, 0.8216, 0.9475], ["O", 0.401, 0.8127, 0.7552], ["O", 0.6546, 0.8522, 0.6452], ["O", 0.5181, 0.0041, 0.6438], ["O", 0.186, 0.1794, 0.6919], ["N", 0.3968, 0.3741, 0.9019], ["N", 0.3062, 0.8407, 0.9066], ["Ti", 0.1653, 0.9006, 0.9197], ["O", 0.3983, 0.6571, 0.8069], ["N", 0.5875, 0.596, 0.8436], ["Ti", 0.0131, 0.8223, 0.7716], ["O", 0.8293, 0.4211, 0.79], ["Ti", 0.1025, 0.2736, 0.8256], ["Ti", 0.6352, 0.1778, 0.9387], ["Ti", 0.1329, 0.5554, 0.8623], ["O", 0.0389, 0.9111, 0.6985], ["O", 0.673, 0.8342, 0.9639], ["O", 0.5061, 0.353, 0.6932], ["O", 0.3424, 0.0358, 0.6955]]}, "definitions": "The barrier for holes is the channel's valence edge less the insulator's, and that for electrons is the insulator's conduction edge less the channel's. By our own rule, the glass's valence edge passes over one filled level for every 20 anions, which in oxides usually puts it 0.2 to 0.7 eV under the highest, and with nitrogen can put it further. Its conduction edge passes over up to as many empty levels that are spread over fewer than ten atoms.", "run_times": ["r²SCAN and HSE06 on the channel's crystal (8 atoms): 8 s on 16 vCPUs (Intel Xeon).", "melt, quench and vibrations of the glass with PET-MAD, 6 runs (110 atoms): 1,100 to 2,588 s each on 4 vCPUs (AMD EPYC, Intel Xeon).", "r²SCAN relaxation of the glass in the DFT code, 6 runs (110 atoms): 147 to 599 s each on 16 vCPUs (Intel Xeon).", "levels of the glass in the DFT code, once with HSE06 and twice with dielectric-dependent PBE0, 6 runs (110 atoms): 507 to 855 s each on 16 vCPUs (Intel Xeon).", "melt and quench of the insulator on the channel with PET-MAD, 10 runs (286 atoms): 1,445 to 2,382 s each on 16 vCPUs (AMD EPYC).", "r²SCAN relaxation of the stack in the DFT code, 10 runs (382 atoms): 236 to 511 s each on 16 vCPUs (Intel Xeon)."]}